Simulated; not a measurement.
{"formula": "V6MoMn", "space_group": "P4/mmm", "property": "surface energy and work function", "of": {"face": "(1 0 1)", "terminations": ["2 V, with 2 V at 0.86 Å and MoMn at 1.72 Å beneath it as cut", "2 V, with MoMn at 0.86 Å beneath it as cut"]}, "method": {"name": "r²SCAN on a slab", "program": "dft", "known_error": "In our r²SCAN tests on four faces of Fe and Ni, work functions were 0.25 to 1.0 eV too low, and Fe's mean surface energy matched measurement; other magnets' are untested."}, "notes": ["The slab was started in the crystal's magnetic order, and no other was tried at the face.", "The surface stress is rough: in our test on one face of a metal, it went from 0.8 to 1.9 N/m with the mesh and the thickness.", "The moments are sizes, for each element's outermost atoms, however deep those lie. Each is within a sphere whose radius is about 0.4 of its atom's shortest bond, so a change in that bond at the face changes the value by that alone.", "The slab's two sides differ, so its energy and stress are their means, and any pair of numbers is in the order of the terminations.", "The slab is bare and stoichiometric. A learned potential (PET-OMat) chose its cut and starting positions, from which r²SCAN relaxed it, with its middle held. A reconstruction may have been missed, and no other thickness was tried.", "The remaining notes are on the crystal's structure and ground state.", "r²SCAN can give a metal moments that are too large, or that the real one lacks, and can choose the wrong order."], "values": {"mean_surface_energy_J_per_m2": 2.68, "work_function_eV": [3.66, 3.8], "mean_tensile_surface_stress_averaged_over_directions_N_per_m": 1.1, "outer_atoms_move_out_from_slab_middle_A": [{"V": -0.04}, {"V": -0.13}], "moment_within_spheres_of_topmost_atoms_μB": [{"V": 2.26, "Mn": 1.34}, {"V": {"least": 1.7, "greatest": 2.04}, "Mn": 2.36}], "their_moment_within_spheres_in_the_crystal_μB": [{"V": {"least": 0, "greatest": 0.81}, "Mn": 2.04}, {"V": 0.63, "Mn": 2.04}]}, "structure": {"cell": {"a": 4.22, "c": 5.982}, "sites": [["V", "1a", 0, 0, 0], ["V", "1d", 0.5, 0.5, 0.5], ["V", "4i", 0, 0.5, 0.2459], ["Mo", "1b", 0, 0, 0.5], ["Mn", "1c", 0.5, 0.5, 0]], "relaxed_in": "r²SCAN", "starting_structure": "a calculated one from the Open Quantum Materials Database", "slab": {"atoms": 48, "thickness_A": 10.3, "surface_cell": {"a": 4.22, "b": 14.64, "gamma": 90.0}}}, "ground_state": {"method": "r²SCAN", "program": "dft", "energy_above_hull_meV_per_atom": 45, "magnetic_order": "antiferromagnetic"}, "notes_on_the_results": {"notes": ["The cut breaks 45.3 V–V (2.57 to 3.04 Å), 16.2 V–Mn (2.57 to 2.99 Å) and 16.2 V–Mo (2.60 to 2.99 Å) bonds per nm², for the two new faces together.", "Another cut of this face gives 2.73 J/m², as the mean of its two sides."]}, "run_times": {"this_property": ["The learned potential PET-OMat, first guess at the structure, which DFT may not use (16 atoms): 10 s on 4 vCPUs (AMD EPYC).", "The learned potential PET-OMat, screening and relaxations of candidate slabs, 3 runs (at most 96 atoms): from 35 s (1 face) to 2.2 min (11 faces) on 16 vCPUs (AMD EPYC), summing to 3.5 min.", "r²SCAN relaxation in a fixed cell, 2 runs (48 atoms, spin-polarised, cell with vacuum): 14 s (36 k-points, 7 steps) and 17 s (27 k-points, 6 steps) on one H100 GPU.", "r²SCAN relaxation in a fixed cell, 3 runs (spin-polarised, cell with vacuum): from 23 s (16 atoms, 81 k-points, 5 steps) to 19 min (48 atoms, 27 k-points, 7 steps) on 16 vCPUs, summing to 20 min.", "r²SCAN single point, 4 runs (spin-polarised): from 28 s (16 atoms, 169 k-points, cell with vacuum) to 8.1 min (48 atoms, 52 k-points, cell with vacuum) on 16 vCPUs, summing to 13 min.", "r²SCAN single point, 2 runs (16 atoms, spin-polarised): 2.2 min (169 k-points, cell with vacuum) and 5.9 min (1,040 k-points) on 4 vCPUs (Intel Xeon).", "r²SCAN single point, 2 runs (spin-polarised): 4 s (16 atoms, 1,014 k-points) and 8 s (48 atoms, 52 k-points, cell with vacuum) on one H100 GPU.", "Together these used 10 vCPU-hours and 43 s of an H100.", "These runs were for 5 cuts of its faces together."]}}